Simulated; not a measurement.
{"formula": "BiSbTe3", "space_group": "R3m", "property": "Seebeck coefficient against doping and temperature", "of": {"carriers": "holes"}, "method": {"name": "Boltzmann equation at a constant relaxation time, on r²SCAN's bands with spin–orbit coupling and without rVV10", "program": "The DFT code and BoltzTraP2 26.3.1", "known_error": "In our tests on six undoped semimetals at 300 K, it had the wrong sign in four, and missed the measured coefficients by 9 to 177 μV/K. In later tests with the DFT code on ScAs and WSi₂, whose bands overlap by over 1 eV, it had the right signs, and missed their small coefficients by up to 7 μV/K. In our tests on 18 doped crystals with gaps under 1 eV in r²SCAN, it missed 76 measured coefficients by 24 μV/K in the median, and nine in ten by under 100. Our checks add no k-points between the lines that a note describes, so a value can occasionally be off by several times what they show, above all where many bands cross near an edge, as in a supercell."}, "notes": ["Each mass is that of one parabolic band with as many holes and the same conductivity or Seebeck coefficient. Those are of the holes alone, and count the undoped crystal's own among them.", "The values without an axis are for grains of all orientations side by side.", "While one sign of carrier conducts, the coefficient depends on how the relaxation time changes with energy, and not on its length. The second set of values has scattering in proportion to the density of states, which in doped crystals missed measurements by more, nearly always falling short, and sometimes had the wrong sign.", "Doping only moves the Fermi level in the static crystal's bands, which is crude at 10²¹ per cm³. Phonon drag and polarons are left out, and whether the crystal can be so doped or so heated isn't calculated.", "The remaining notes are on the crystal's structure and ground state.", "Without spin–orbit coupling, the gap in r²SCAN+rVV10 of a compound of Pb, Bi or Po can be far wider than the real one, as it is in PbTe and Bi₂Te₃.", "With spin–orbit coupling a gap in r²SCAN+rVV10 is usually too narrow, so it needn't be nearer the real one than the gap without."], "caution": "Some of these results are doubtful; see the notes after them.", "structure": {"cell": {"a": 4.338, "c": 31.251}, "sites": [["Bi", "3a", 0, 0, 0], ["Sb", "3a", 0, 0, 0.2046], ["Te", "3a", 0, 0, 0.3893], ["Te", "3a", 0, 0, 0.6006], ["Te", "3a", 0, 0, 0.8181]], "relaxed_in": "r²SCAN+rVV10", "starting_structure": "a calculated one from the Materials Project"}, "values": {"net_doping_per_cm3": [1e+18, 1e+19, 1e+20, 1e+21], "seebeck_coefficient_microvolt_per_K": {"300 K": [58, 174, 113, 35], "600 K": [31, 78, 170, 72], "900 K": [23, 40, 148, 112]}, "seebeck_coefficient_with_scattering_by_density_of_states_microvolt_per_K": {"300 K": [65, 64, 8, -1], "600 K": [-30, -12, 29, 6], "900 K": [-56, -51, -9, 15]}, "seebeck_coefficient_by_axis_microvolt_per_K": {"a": {"300 K": [41, 167, 111, 33], "600 K": [9, 57, 164, 69], "900 K": [2, 18, 132, 106]}, "c": {"300 K": [167, 207, 120, 41], "600 K": [169, 199, 192, 83], "900 K": [149, 164, 216, 129]}}, "conductivity_over_relaxation_time_1e18_per_ohm_m_s": {"300 K": [0.97, 1.9, 12, 60], "600 K": [4.0, 4.2, 10, 57], "900 K": [8.3, 8.4, 11, 53]}, "conductivity_over_relaxation_time_by_axis_1e18_per_ohm_m_s": {"a": {"300 K": [1.3, 2.4, 15, 69], "600 K": [5.2, 5.3, 12, 65], "900 K": [11, 11, 13, 61]}, "c": {"300 K": [0.4, 1.0, 7.5, 42], "600 K": [1.6, 1.9, 6.4, 40], "900 K": [3.5, 3.7, 6.5, 39]}}, "undoped_seebeck_coefficient_microvolt_per_K": {"300 K": 19, "600 K": 26, "900 K": 21}, "undoped_seebeck_coefficient_with_scattering_by_density_of_states_microvolt_per_K": {"300 K": 53, "600 K": -32, "900 K": -56}, "undoped_seebeck_coefficient_by_axis_microvolt_per_K": {"a": {"300 K": 1, "600 K": 4, "900 K": 0}, "c": {"300 K": 140, "600 K": 165, "900 K": 147}}, "undoped_conductivity_over_relaxation_time_1e18_per_ohm_m_s": {"300 K": 0.94, "600 K": 4.0, "900 K": 8.3}, "undoped_conductivity_over_relaxation_time_by_axis_1e18_per_ohm_m_s": {"a": {"300 K": 1.2, "600 K": 5.3, "900 K": 11}, "c": {"300 K": 0.37, "600 K": 1.6, "900 K": 3.5}}, "undoped_carriers_of_each_sign_per_cm3": {"300 K": 2.6e+18, "600 K": 1.7e+19, "900 K": 4.5e+19}, "fermi_level_below_the_valence_band_top_eV": {"300 K": [0.0, 0.04, 0.13, 0.32], "600 K": [-0.02, 0.0, 0.09, 0.3], "900 K": [-0.04, -0.03, 0.04, 0.28]}, "conductivity_mass_in_electron_masses": {"300 K": [0.14, 0.16, 0.23, 0.47], "600 K": [0.24, 0.25, 0.28, 0.5], "900 K": [0.34, 0.34, 0.36, 0.53]}, "seebeck_mass_in_electron_masses": {"300 K": [0.4, 0.47, 0.9, 1.2], "600 K": [0.79, 0.81, 0.94, 1.2], "900 K": [1.0, 1.0, 1.1, 1.4]}, "highest_power_factor_over_relaxation_time_1e10_W_per_m_K2_s": {"300 K": 16, "600 K": 37, "900 K": 67}, "doping_at_that_power_factor_per_cm3": {"300 K": 1e+20, "600 K": 3e+20, "900 K": 1e+21}, "seebeck_coefficient_at_that_power_factor_microvolt_per_K": {"300 K": 105, "600 K": 129, "900 K": 112}, "gap_of_these_bands_eV": 0.04}, "ground_state": {"method": "r²SCAN+rVV10", "program": "dft", "energy_above_hull_meV_per_atom": 2, "magnetic_order": "none"}, "notes_on_the_results": {"notes": ["The undoped crystal's own electrons and holes change the coefficient by 10 μV/K or more up to 10¹⁹ per cm³ at 300 K, up to 10²⁰ at 600 K and up to 10²⁰ at 900 K, and the second set's often at heavier doping and lower temperature too. Those values hang on the gap, and on giving electrons and holes the same relaxation time. r²SCAN usually makes a gap too narrow. HSE06 gives these bands a gap of 0.06 eV.", "The bands have a gap of 0.04 eV, against a gap of 0.51 eV without spin–orbit coupling. A narrow gap or an overlap can change much with the method, and these results with it.", "Within 0.3 eV of their top, the valence bands have maxima at a point near k = (0, 0.09, 1.16) (6 valleys, with one spin), at a point near k = (0, 0.13, 1.34) (6 valleys, with one spin, 0.10 eV lower) and at a point near k = (0.13, 0.11, 0.01) (6 valleys, with one spin, 0.24 eV lower). Here k is in the reciprocal axes of the conventional cell. Valleys with a barrier of under 15 meV between them count as one. Where the coupling parts the spins, a valley that is named for a point may lie beside it. Where two bands cross, the interpolation can make the crossing look like a valley.", "The sums count the calculated bands' states within 1.2 eV of the band edges, with BoltzTraP2's limit on the Fermi function's argument (fd._FD_XMAX) set to 60. For the second set, our script finds the mean squared velocity at each energy in bins of 0.005 meV, on up to eight randomly shifted k-meshes.", "BoltzTraP2 interpolated the bands from 2,201 k-points that symmetry leaves distinct, and misses further points near the edges by about 1 meV. The crystal's lattice planes lie up to 10.4 Å apart, so each k-point near a band edge was put on a line of 16 across the zone, at right angles to those planes. As a check, the sums were repeated with lines of half as many, and with a Fourier series that is smoother from one line to the next, and on a coarser mesh of the interpolated bands, each time with other random shifts. That changes the given tables of Seebeck coefficients and conductivities by 4% or less, with a coefficient's size taken as at least 86 μV/K and at most 500.", "The undoped values hang on the gap, and the coefficient above all on the assumption that electrons and holes have the same relaxation time. At 600 and 900 K the two sets disagree even in its sign, so the bands alone don't settle it.", "The highest power factor is sought among the dopings of 10¹⁷ to 10²¹ per cm³ that give the coefficient the carriers' own sign, and leave the Fermi level within 0.5 eV of the gap. At 900 K it is still rising at one of those limits."]}, "run_times": {"this_property": ["r²SCAN single point, 2 runs (5 atoms): 9 s (64 k-points) and 10 s (338 k-points) on 4 vCPUs.", "r²SCAN single point with band energies, 3 runs (5 atoms, 144 k-points): from 8 s (bands at 14 k-points) to 15 s (bands at 88 k-points) on 4 vCPUs (AMD EPYC), summing to 31 s.", "r²SCAN+SOC single point with band energies, 4 runs (5 atoms, 121 k-points): from 13 s (bands at 42 k-points) to 37 s (bands at 197 k-points) on 16 vCPUs (AMD EPYC), summing to 1.7 min.", "r²SCAN+SOC single point with band energies, 7 runs (5 atoms, 121 k-points): from 2.6 min (bands at 244 k-points) to 14 min (bands at 243 k-points) on 4 vCPUs (Intel Xeon), summing to 71 min.", "BoltzTraP2, band interpolation and Boltzmann transport, 3 runs (5 atoms, 14 bands): from 90 s to 4.1 min (both of those: 2,201 irreducible k-points) on 4 vCPUs (AMD EPYC), summing to 7.8 min.", "BoltzTraP2, band interpolation and Boltzmann transport (5 atoms, 14 bands, 2,201 irreducible k-points): 87 s on 16 vCPUs (AMD EPYC).", "BoltzTraP2, band interpolation and search for valleys (5 atoms, 14 bands, 502 irreducible k-points): 31 s on 4 vCPUs (AMD EPYC).", "Together these used 6.2 vCPU-hours."]}}